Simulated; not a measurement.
{"formula": "TlUCl6", "space_group": "C2/m", "property": "magnetic ground state among collinear orders", "method": {"name": "r²SCAN+rVV10", "program": "dft", "known_error": "On compounds of Ce, Yb and the actinides in our tests, it told rightly whether a magnet has a net moment or is an antiferromagnet in 29 of 41, and gave moments to 30 of 43 that have no magnetic order. Its competing phases and elements may have used any of our builds. Put on one zero, their energies agreed within 0.13 meV per atom in nine of ten, but about one magnetic run in fifty ended in another state."}, "notes": ["The moments are spins alone, and a site's is that within a sphere whose radius is about 0.4 of its atom's shortest bond.", "A label such as Cl1 counts that element's sites, in the structure's order.", "The values with spin–orbit coupling rest on a further run, with no atom moved and the spins started along c. All the others leave it out. A small change in an actinide's spin doesn't show that the coupling matters little.", "A partly filled 5f shell has several states in r²SCAN, and a calculation can end in one that is up to 0.1 eV per atom above the lowest, with another gap and another ranking of the magnetic orders. In our tests against measurement, r²SCAN bound uranium's fluorides and chlorides too strongly, by 0.06 to 0.24 eV per atom, and most at its highest valences.", "The moments on uranium are the spins alone, without the orbital moment, which opposes the spin and is usually as large or larger. The real moments on uranium, and their order, may be quite different, or they may vanish.", "r²SCAN puts the filled 5f levels of uranium too high and the empty ones too low, so the real gap may be much wider than r²SCAN's, as it was by 1.5 to 2 eV in our tests of three dioxides.", "With spin–orbit coupling a gap in r²SCAN+rVV10 is usually too narrow, so it needn't be nearer the real one than the gap without."], "caution": "Some of these results are doubtful; see the notes after them.", "values": {"magnetic_order": "antiferromagnetic", "kind_of_order_is_decided_in_this_method": true, "net_moment_μB_per_formula_unit": 0.0, "site_moments_μB": {"U": [1.09, -1.09], "Cl1": [0.03, -0.03], "Cl2": [0.03, -0.03]}, "with_spin_orbit": {"sizes_of_spin_moments_μB": {"U": 1.0}}, "without_it_on_the_same_k_points": {"sizes_of_spin_moments_μB": {"U": 1.09}}, "list_of_orders": [{"order": "the ground state's order (spins opposed in all of the U–U pairs at 6.24 Å and none at 6.32 Å)", "energy_meV_per_magnetic_atom": -0.7}, {"order": "spins opposed in none of the U–U pairs at 6.24 Å and all at 6.32 Å", "energy_meV_per_magnetic_atom": -0.7}, {"order": "spins opposed in none of the U–U pairs at 6.24 Å and half at 6.32 Å", "energy_meV_per_magnetic_atom": -0.6}, {"order": "spins opposed in all of the U–U pairs at 6.24 Å and half at 6.32 Å", "energy_meV_per_magnetic_atom": -0.5}, {"order": "parallel spins", "energy_meV_per_magnetic_atom": 0}]}, "structure": {"cell": {"a": 8.018, "b": 9.77, "c": 6.244, "beta": 103.91}, "sites": [["Tl", "2a", 0, 0, 0], ["U", "2d", 0, 0.5, 0.5], ["Cl", "4i", 0.2124, 0, 0.5973], ["Cl", "8j", 0.1117, 0.3194, 0.7872]], "relaxed_in": "r²SCAN+rVV10", "starting_structure": "a calculated one from the Alexandria database"}, "ground_state": {"method": "r²SCAN+rVV10", "program": "dft", "energy_above_hull_meV_per_atom": 0}, "notes_on_the_results": {"notes": ["By their coarse meshes of k-points, the list's energies can be several meV off.", "The lowest orders that were compared lie within 1 meV per magnetic atom of each other, so in this method the crystal would order only below about 10 K, if at all, unless other pairs of spins couple more strongly.", "The crystal's relaxation moved far from the starting structure.", "The crystal's strongest bonds, judged by their lengths, formed layers before its relaxation, and now form a three-dimensional network.", "Spins are opposed in all of the U–U pairs at 6.24 Å and in none at 6.32 Å. The spins form alternating (001) layers, 6.1 Å apart. With its spins parallel, the net moment is 1.00 μB per formula unit, which counts the spin outside the spheres too.", "This is the lowest state found from 11 collinear starts. The list's distances and energies, per U, are from rougher runs with fewer k-points, on the structure relaxed from parallel spins. With the full k-points, and relaxed only where that promised a gain, this state lies 0.7 meV per U below parallel spins. Relaxing this order promised next to no gain, so its structure is the one to which the parallel start relaxed. The list leaves out further states, from −0.1 up."]}}